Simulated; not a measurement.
{"fragment": "NiCl", "formula": "NiCl", "covered_by": "Al*, 12 in the cell, or 12.8 a nm²", "face": "NiAl(110)", "about": "Part of a network of reactions for the thermal atomic layer deposition of NiAl on itself. The slab was cut from the crystal at rev-vdW-DF2's lattice (a = 2.881 Å), and is 6.2 Å thick, with its lowest 50% of atoms held and Al and Ni outermost. In rev-vdW-DF2 it had the lowest surface energy of 8 endings of 5 low-index faces that aren't polar, each in its smallest cell, at chemical potentials midway between those of the film's equilibria with its two neighbouring solids. In rev-vdW-DF2's tests of this slab with Cl, CO and an adatom, a finer k-mesh than the energies' moved an energy of adsorption by up to 0.02 eV (1.2%), a wider cell (where the site was the same) by 0.01 eV (1.1%), and more held layers by 0.04 eV (2.9%), where the percentages are of those energies' mean size.", "method": "Plane-wave PAW DFT in our DFT code. rev-vdW-DF2 made the structures and vibrations, from starts that learned potentials proposed, and r²SCAN+rVV10, optB88-vdW and RPBE are single points on those structures. optB88-vdW is close kin to rev-vdW-DF2, so their agreement shows little. RPBE has no dispersion, so it binds large fragments too weakly, to the slab and to each other. A star marks what is adsorbed. Energies are electronic, with no zero-point energy unless they say so. PET-MAD ran with D3 dispersion. The slab is Al32Ni32, with its lowest 32 atoms held, in a cell of 0.94 nm² by 25 Å, with a dipole correction. Its k-mesh is 2×2 shifted for structures and 3×3 for energies, which are extrapolated from a Gaussian smearing of 0.2 eV. Each energy had a search for lower electronic states. rev-vdW-DF2's also tested for a magnet, and the other methods have spin only where it found one. In a bond or a structure the slab's atoms are marked (s) and the layer's (l), and z is from the slab's highest atom under the layer alone. Atoms count as bonded within 1.22 times the sum of their covalent radii plus 0.1 Å, and hollows of different stacking aren't told apart. Wavenumbers are with the slab held still, so by the reduced mass the stretch of a bond to one of its atoms is too low, by up to about half where that atom is much the lighter. The layer is held still too, so the stretch of a heavy atom's bond to one of its light atoms can be several times too low. The layer serves as the surface. Its atoms stay near their places in the lowest arrangement found in which all touch the slab, and none of the slab's moves by over about 1.8 Å. Each energy is taken against that layer alone. Whatever the equation names is added to the whole layer. Whether such a layer would form, or last at a process's temperature, isn't tested here.", "the_layer_alone_in_rev-vdW-DF2": {"copies_by_their_bonds": {"Al to 2 Al and 2 Ni": 8, "Al to 2 Al": 4}, "contacts_of_bonding_length_between_copies": {"Al–Al": 24}}, "known_errors": ["Against 9 binding energies of H, O and small molecules on Ru, Rh and Ir, derived from measurements, the mean absolute error was 0.33 eV (29% of the mean size) in rev-vdW-DF2, 0.49 (43%) in r²SCAN+rVV10, 0.33 (29%) in optB88-vdW and 0.29 (25%) in RPBE. In rev-vdW-DF2, all of them were too strong. RPBE's error is mostly that of NH₃ and two alkanes, which it binds too weakly or not at all. In rev-vdW-DF2, 7 differences between them of over 0.2 eV (0.61 on average) were 25% off, and 100% had the right sign. So rev-vdW-DF2 missed our pass mark (0.2 eV and 25%, with differences under 50% off and 85% right in sign). Trends between faces are barely tested. No measured case had a halogen, a precursor or a large ligand, or was on Mo or a compound.", "In all 26 whole reactions that were checked against tabulated enthalpies (of metal halides, carbonyls and RuO₄), all four methods put the way from the gaseous precursor to the film too far uphill, by a mean 1.6 to 1.9 eV a molecule (47% to 57% of the mean size). Their spread doesn't show this error, and how it's shared among the steps is unknown.", "That check is of clean faces. Among spectators only two values were checked, water's binding among O on Ru and CO's barrier to burning among O on Rh (with 0.44 of a layer, against the measured 0.5), and the mean absolute error was 0.18 eV (20% of the mean size) in rev-vdW-DF2, 0.33 (37%) in r²SCAN+rVV10, 0.18 (21%) in optB88-vdW and 0.27 (30%) in RPBE. These are too few for a pass.", "A lower arrangement may exist. A fragment that is no step's reactant has seldom had such a start.", "Of 161 random states and tops on covered faces, a search twice as long from another seed found one lower by over 0.1 eV for 29 (18%), by 1.12 eV at most, and only a higher one for 25. It found one for 1 of the 2 that had none.", "In 14 random cases with no spin in the narrower cells, VASP's r²SCAN+rVV10 gave the saddles' heights over their two ends within 0.008 eV of this program's on average (1.0% of their mean size), and 0.04 eV at worst."], "search": "The learned potential PET-MAD relaxed 40 starts, and then 16 changes to the lowest. Another learned potential relaxed the lowest again, with more starts. DFT relaxed 4 of the proposed structures.", "reaction": "Ni(solid) + HCl(g) → NiCl* + 0.5 H2(g)", "its_energy_eV": {"covered": {"rev-vdW-DF2": -1.55, "r²SCAN+rVV10": -1.48, "optB88-vdW": -1.67, "RPBE": -1.47, "range": "0.20 eV, 13% of their mean size (0.19 eV without RPBE)", "signs": "agree"}, "clean": {"rev-vdW-DF2": -0.48, "r²SCAN+rVV10": -0.39, "optB88-vdW": -0.59, "RPBE": -0.21}}, "rise_from_the_clean_face_eV": {"rev-vdW-DF2": -1.07, "r²SCAN+rVV10": -1.08, "optB88-vdW": -1.09, "RPBE": -1.25, "range": "0.18 eV, 16% of their mean size (0.02 eV without RPBE)", "signs": "agree"}, "in_rev-vdW-DF2": {"bonded": "Ni to 4 Al; Cl to 1 Al", "bonded_on_the_clean_face": "Ni to 2 Al and 2 Ni; Cl to 1 Al", "bonds_to_the_slab_Å": {"Ni1–Al(l)": [2.34, 2.35, 2.35, 2.35], "Cl2–Al(l)": [2.3]}, "own_bonds_Å": {"Ni1–Cl2": 2.27}, "bader_charge_e": -2.42, "bader_charges_e": {"Ni1": -1.71, "Cl2": -0.71}, "work_function_eV": {"the_layer_alone": 4.4, "with_it": 4.75}, "structure_Å": "Ni1 0.00 0.00 3.79; Cl2 -1.32 0.93 5.38; Al(l) -1.86 1.31 3.19; Al(l) 1.63 -1.15 2.57; Al(l) 0.71 1.35 2.00; Al(l) -1.04 -1.12 2.00"}, "run_times": ["a search for a fragment's layers with the learned potential PET-MAD (84 atoms): 852 s on 16 vCPUs (AMD EPYC).", "anneals by molecular dynamics, and relaxations with a learned potential, and not DFT (76 atoms): 113 s on one shared H100.", "relaxations with a learned potential, and not DFT, 2 runs (76 to 78 atoms): 1 to 3 s each on one shared H100.", "rev-vdW-DF2 relaxation of a slab in our DFT code, 9 runs (76 to 78 atoms): 21 to 139 s each on 16 vCPUs (AMD EPYC, Intel Xeon).", "rev-vdW-DF2 single point on a slab in our DFT code, with a search for lower electronic states, 4 runs (76 to 78 atoms): 26 to 292 s each on 16 vCPUs (AMD EPYC).", "a search for a fragment's poses with the learned potential PET-MAD (78 atoms): 135 s on 16 vCPUs (AMD EPYC).", "r²SCAN+rVV10 single point on a slab in our DFT code, with a search for lower electronic states, 2 runs (76 to 78 atoms): 98 to 176 s each on 16 vCPUs (AMD EPYC, Intel Xeon).", "optB88-vdW single point on a slab in our DFT code, with a search for lower electronic states, 2 runs (76 to 78 atoms): 43 to 146 s each on 16 vCPUs (Intel Xeon).", "RPBE single point on a slab in our DFT code, with a search for lower electronic states, 2 runs (76 to 78 atoms): 23 to 68 s each on 16 vCPUs (AMD EPYC, Intel Xeon).", "rev-vdW-DF2 force constants of an adsorbate by finite differences in our DFT code (78 atoms): 285 s on 16 vCPUs (Intel Xeon)."]}